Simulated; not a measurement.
{"formula": "Zn2SnSiAs4", "space_group": "I-4", "property": "point defect", "of": {"defect": "Sb on Sn's site"}, "method": {"name": "HSE06 supercell at one k-point, with the atoms held where r²SCAN left them after a search in PBEsol, and corrected for its size", "program": "VASP 6.6.1, with our DFT code for the band gap and the permittivities, and pydefect 0.10.1 for the correction", "known_error": "Twenty donors' levels were 0.13 eV from measured ones on average, but the eight deeper than 0.1 eV were 0.3 off and the worst 1.2."}, "notes": ["Charges from +1 to −1 were calculated, in a supercell of 48 atoms whose images lie 10.7 Å apart. There, at one mean-value k-point, away from Γ, VASP relaxed eleven defect structures with PBEsol, and then, with r²SCAN, the best at each charge that the defect held. A relaxation stops, often at its first step in the second functional, once it is predicted to gain under 4 meV more in the first or 8 meV in the second, and that gain is counted. One that runs out of steps may have up to 50 meV left. The size correction (after Kumagai and Oba) uses a static permittivity of 14.0 to 14.2 by axis.", "Only the nearest neighbours are listed, so longer bonds may be left out."], "structure": {"cell": {"a": 5.733, "c": 11.356}, "sites": [["Zn", "2a", 0, 0, 0], ["Zn", "2c", 0, 0.5, 0.25], ["Sn", "2b", 0, 0, 0.5], ["Si", "2d", 0, 0.5, 0.75], ["As", "8g", 0.2297, 0.2454, 0.8672]], "relaxed_in": "r²SCAN", "starting_structure": "a calculated one from the Open Quantum Materials Database"}, "values": {"host_band_gap_eV": 1.36, "stable_charges": [1, 0], "transition_levels": [{"charges": "+1/0", "above_valence_band_eV": 1.23, "below_conduction_band_eV": 0.13}]}, "ground_state": {"method": "r²SCAN", "program": "our DFT code", "energy_above_hull_meV_per_atom": 7, "magnetic_order": "none"}, "notes_on_the_results": {"notes": ["VASP then ran HSE06 on three of the defect's structures and on the perfect cell, with the atoms held. Those are the states that were stable in r²SCAN or might become so, and the hybrid hasn't tested any other charge. The valence-band top is the perfect cell's highest level, moved by r²SCAN's step from its k-point to the true top, and the gap of 1.4 eV is HSE06's by our DFT code. These values leave out spin–orbit coupling, which narrows the ground state's gap by 0.10 eV.", "As the Fermi level rises through the gap, the defect's charge goes from +1 to 0. (+1/0) lies 1.23 eV above the valence-band top and 0.13 eV below the conduction-band bottom. No negative state was found to be stable in the gap (though the crossing (0/−1) lies only 0.17 eV inside the conduction band).", "Counting from the valence-band top, the study from r²SCAN's energies, in the same gap, has (+1/0) at 1.05 eV.", "At a charge of +1, it has 4 As at 2.63 Å, where Sn had 4 As at 2.61 Å. At a charge of 0, with one unpaired electron and 78% of the atoms' spin on four As and one Sb, it has 4 As at 2.68 to 2.71 Å, where Sn had 4 As at 2.61 Å.", "The remaining notes are on the crystal's structure and ground state.", "At its size, the gap in r²SCAN is typically 20 to 40% too narrow, by our tests, and can be under half the real one."]}, "run_times": {"this_property": ["Our DFT code, r²SCAN single point (8 atoms, 4×4×4 k-mesh): 9 s on 4 vCPUs (AMD EPYC).", "Our DFT code, HSE06 single point with band energies (8 atoms, 75 k-points, bands at 3 k-points): 60 s on 16 vCPUs (AMD EPYC).", "Our DFT code, r²SCAN single point with band energies (8 atoms, 5×5×5 k-mesh, bands at 4 k-points): 12 s on 4 vCPUs (AMD EPYC).", "Our DFT code, r²SCAN DFPT Γ-point phonons, permittivity and Born charges with their ground state (8 atoms, 128 k-points, further k-points of its own for the field's response): 63 s on 16 vCPUs (AMD EPYC).", "pydefect, finite-size charge corrections, 18 runs: 2 to 3 s each on 4 vCPUs (AMD EPYC), summing to 37 s.", "Its runs, timed or not, include those on the perfect crystal, and the semilocal search for the defect's structures."]}}